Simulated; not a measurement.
{"formula": "Ba2LaPdO6", "space_group": "Fm-3m", "property": "magnetic ordering temperature, exchange couplings and magnons", "method": {"name": "r²SCAN linear response, with a classical Monte Carlo", "program": "The DFT code and UppASD 6.0.2"}, "notes": ["These values belong to the calculated collinear order, which may well not be the real one, and another order would have others.", "The spins are turned slightly, with all the electrons free to relax, and the energy is mapped on E = −Σ J e·e over pairs of unit vectors, so a positive J favours parallel spins.", "The Curie–Weiss temperature is much rougher than an ordering temperature, and can have the wrong sign where couplings compete.", "A coupling's neighbours are the number of such pairs that an atom of its first site has, on average.", "The remaining notes are on the crystal's structure and ground state.", "Without a U, r²SCAN can turn an insulating oxide or halide with moments into a metal.", "r²SCAN can give a metal moments that are too large, or that the real one lacks, and can choose the wrong order."], "caution": "Some of these results are doubtful; see the notes after them.", "values": {"curie_temperature_K": 167, "mean_field_temperature_K": 209, "curie_weiss_temperature_K": 209, "model_keeps_the_order": true, "magnon_bandwidth_meV": 144, "spin_wave_stiffness_meV_Å2": 646, "exchange_stiffness_pJ_per_m": 1.6, "mean_spins_with_what_they_induce_μB": {"Pd": 1.0}, "chief_couplings": [{"pair": "Pd–Pd", "distance_Å": 6.05, "neighbours": 12, "J_meV": 4.46}, {"pair": "Pd–Pd", "distance_Å": 8.56, "neighbours": 6, "J_meV": 0.25}, {"pair": "Pd–Pd", "distance_Å": 10.48, "neighbours": 24, "J_meV": -0.06}]}, "structure": {"cell": {"a": 8.561}, "sites": [["Ba", "8c", 0.25, 0.25, 0.25], ["La", "4a", 0, 0, 0], ["Pd", "4b", 0.5, 0.5, 0.5], ["O", "24e", 0.2702, 0, 0]], "relaxed_in": "r²SCAN", "starting_structure": "a calculated one from the Alexandria database"}, "ground_state": {"method": "r²SCAN", "program": "dft", "energy_above_hull_meV_per_atom": 58, "magnetic_order": "ferromagnetic"}, "notes_on_the_results": {"notes": ["An oxide or a halide without a gap is often a false metal, whose couplings can be far from the real crystal's.", "In this calculation it is a metal. The moment on O (0.10 μB) counts as induced, and not as a spin. Induced moments are by Hirshfeld's partitioning.", "All of one atom's couplings add up to: Pd +53.9 meV. The model fades them out between 12 and 24 Å, and each sum is of the faded ones, though the chief couplings are given whole.", "In the model this order is stable against every small turn, so no spiral, canting or other order lies lower.", "Moments this small change their size as they turn, which the model leaves out, so the temperatures may be wrong by a factor of two or more.", "The magnons are from linear spin-wave theory without anisotropy. The higher magnons would be broadened by the electrons' spin flips. The model holds these small moments at a fixed size, so its magnons may be far off.", "The response is on a k-mesh of 512 points, with a smearing of 0.1 eV.", "A metal's distant couplings converge slowly. In our test on 142 metals of up to 16 atoms, by the force theorem, a k-mesh 1.5 times as fine, with the couplings faded out by 36 Å, changed the mean-field temperature by a median 1%. It changed those stiffnesses and magnon speeds that we would give as values by a median 3%, and one in ten by over 14%, and it reversed the order's stability against small turns in 9 of the metals.", "The remaining notes are on the crystal's structure and ground state.", "The Pd ions lie on a symmetry axis and, by a rough count from the net moment, may have their d level partly filled. Uniform strains that split it led to no clearly lower state, but no run started from a Jahn–Teller distortion that alternates from ion to ion. So r²SCAN could have missed a gap that needs such a distortion, or an order of the orbitals or charges."]}, "run_times": {"this_property": ["r²SCAN single point (10 atoms, 5×5×5 k-mesh, spin-polarised, light settings): 8 s on 4 vCPUs (AMD EPYC).", "r²SCAN single point with exchange couplings (10 atoms, 8×8×8 k-mesh, spin-polarised): 4.3 min on 4 vCPUs (Intel Xeon).", "UppASD, classical Heisenberg Monte Carlo temperature scan with the model's ground state and spin waves (1 spin and 184 couplings per cell, supercells of some thousands of spins): 3.6 min on 2 vCPUs (AMD EPYC).", "Together these used 25 vCPU-minutes."]}}